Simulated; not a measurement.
{"formula": "CaZrIr4Si4", "space_group": "P4/mmm", "property": "optical response and colour of a metal", "method": {"name": "r²SCAN", "program": "dft", "known_error": "In our tests on 21 metals, its reflectance near 633 nm missed the measured one by 4 percentage points in the median, but by 19 to 28 in copper, TiN and AuAl₂, and in an earlier test by 38 in VN."}, "notes": ["The spectrum is that of independent particles, without local fields or spin–orbit coupling. The free electrons' damping isn't calculated, but taken as 0.1 eV. The transitions between bands are smeared by 0.1 eV, and their lifetimes, which would smooth peaks and dips, are left out.", "A reflectance is a flat surface's at normal incidence, and the colour is that of its mirror reflection in daylight. They and ε are means over polarisations. The film is free-standing and has that mean ε, and the sunlight is AM1.5G. The sphere is far smaller than the wavelength, and a value for a range is a mean over photon energy.", "The lowest plasmon is taken as the first energy at which ε₁ rises through zero with an ε₂ under 2, or under 5 if that zero is sharp. The strongest peak of energy loss can lie far higher. Over 8 eV ε₁ often grazes zero, so the plasmon can be many eV wide, and another zero could have counted. Its energy hasn't been tested against measurement."], "structure": {"cell": {"a": 4.024, "c": 9.894}, "sites": [["Ca", "1a", 0, 0, 0], ["Zr", "1d", 0.5, 0.5, 0.5], ["Ir", "4i", 0, 0.5, 0.2558], ["Si", "2g", 0, 0, 0.3826], ["Si", "2h", 0.5, 0.5, 0.125]], "relaxed_in": "r²SCAN", "starting_structure": "a calculated one, made by putting other elements into a structure from the Materials Project or the Crystallography Open Database and relaxing it with the learned potential PET-OMat"}, "values": {"unscreened_plasma_energy_of_free_electrons_eV": 3.39, "polarisation_of_plasmon_and_onset": "none, as they are those of the mean ε", "lowest_plasmon_eV": 21.13, "interband_onset_eV": null, "reflectance_percent": {"450 nm": 43, "550 nm": 49, "633 nm": 49, "650 nm": 50}, "permittivity_at_633_nm": {"ε1": 3.2, "ε2": 15}, "interband_ε2": {"0.5 eV": 57, "0.75 eV": 44, "1 eV": 22, "1.25 eV": 19, "1.5 eV": 19, "2 eV": 15, "3 eV": 12, "5 eV": 9.3}, "colour_CIELAB": {"L*": 75, "a*": -1, "b*": 6, "C*": 6}, "sunlight_absorbed_by_an_opaque_piece_percent": 48, "daylight_through_a_10_nm_film_percent": 29, "width_of_hyperbolic_range_eV": 0.0, "absorption_of_a_small_sphere_in_water_um2_per_um3": {"400 to 700 nm": 16, "700 to 1350 nm": 5.7}, "mean_interband_ε2_from_800_to_2500_nm": 30}, "ground_state": {"method": "r²SCAN", "program": "dft", "energy_above_hull_meV_per_atom": 7, "magnetic_order": "none"}, "notes_on_the_results": {"notes": ["The mean ε₁ first rises through zero at 1.21 eV, but with an ε₂ of 21 that is too damped to count as a plasmon. The lowest zero that is sharp, or has little loss, is the plasmon at 21.13 eV.", "The mean ε₂ of the transitions between bands is already over 1 at 0.3 eV, the lowest energy that is looked at, so no onset is given. A clear window, in which it stays under 1 just above the plasmon, is looked for only where the plasmon lies under 5 eV.", "At 633 nm, by axis, ε is 7.5 + 16i across c and −5.4 + 13i along c. Depending on the polarisation, it reflects 45% across c and 57% along c, a contrast of 11 points by the unrounded values.", "The absorption of a small sphere of it in water has no strong, clear peak between 0.5 and 5 eV, but rises to 43 μm² per μm³ by 5 eV. The sphere's plasmon needs ε₁ near −3.5 and a small ε₂.", "From 1.04 eV to 2.57 eV, ε₁ is negative for one polarisation and positive for another, and that is the widest of several such stretches. But to count as hyperbolic it has to be larger in size than ε₂ in both, and no such range is 0.05 eV wide. Within that stretch it comes nearest at 1.36 eV, where ε is 11 + 15i across c and −14 + 25i along c."]}, "run_times": {"this_property": ["r²SCAN single point with independent-particle optics (10 atoms, 384 k-points, 192-point k-mesh for the optics, 133 bands, k·p interpolation between the k-points): 59 s on 4 vCPUs (AMD EPYC)."]}}